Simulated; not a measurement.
{"formula": "Sr2RhAuAl4", "space_group": "Amm2", "property": "orbital make-up of the electronic states", "method": {"name": "r²SCAN, with Löwdin's projections of the states", "program": "our DFT code", "known_error": "In our tests on 61 crystals, our DFT code and VASP agreed within 0.05 eV on a centre and 1 point on a share nine times in ten, but another choice of orbitals often changes a share by 10 to 60% of itself, and typically moves a centre by 0.1 eV, or by 0.3 for an early metal's d and 0.7 for a metal's p."}, "notes": ["Our DFT code projects the states on free atoms' orbitals, made orthogonal by Löwdin's method, and our own script averages over energy, so counts and shares are approximate.", "A shell's centre is the mean energy of the middle 80% of its filled states, over all its element's atoms, and its marks are the means around their 10% and 90% points. Its count includes its share of the bonds, so a formally empty shell has one too.", "Energies are from the Fermi level, and states are counted down to −12 eV, or −17 for Al 3p. A shell may have gaps between its marks, so its centre is a mean and needn't be a level. Weight in a distant band can pull a mark far out, and the centre too.", "Densities of states are of both spins, and are converged to about 5%, except beside narrow peaks and in dips. Those at the Fermi level are averaged over about 0.1 eV, so beside a steep edge they take in its tail.", "The rest of the states lies in shells that aren't named, such as most elements' outer s, or in no orbital, as between the atoms. Most metals' empty p shells aren't projected on, so their neighbours' counts and shares take in part of that weight.", "The empty d shell of Sr is projected on for the shares, and not for the counts.", "The d shell of Sr is wide enough to take in part of the neighbours' states, so its weight at the Fermi level can be too high.", "These states are calculated without spin–orbit coupling, which would split Au 5d."], "structure": {"cell": {"a": 7.442, "b": 4.234, "c": 11.505}, "sites": [["Sr", "2a", 0, 0, 0], ["Sr", "2b", 0.5, 0, 0.0946], ["Rh", "2a", 0, 0, 0.2652], ["Au", "2b", 0.5, 0, 0.8206], ["Al", "4c", 0.1801, 0, 0.7269], ["Al", "4c", 0.3015, 0, 0.3654]], "relaxed_in": "r²SCAN", "starting_structure": "a calculated one from the Open Quantum Materials Database"}, "values": {"filled_shells": {"Rh 4d": {"electrons_per_atom": 8.6, "centre_eV": -2.7, "lower_mark_eV": -4.1, "upper_mark_eV": -1.3}, "Au 5d": {"electrons_per_atom": 9.6, "centre_eV": -5.78, "lower_mark_eV": -6.7, "upper_mark_eV": -4.6}, "Al 3p": {"electrons_per_atom": 2.5, "centre_eV": -2.72, "lower_mark_eV": -6.6, "upper_mark_eV": -0.5}}, "states_at_the_fermi_level_per_eV_per_atom": 0.43, "mean_states_per_eV_per_atom_in_ranges_from_the_fermi_level": {"−1.5 to 0 eV": 0.52, "−0.3 to 0 eV": 0.42, "0 to 0.3 eV": 0.42, "0 to 1.5 eV": 0.33}, "shares_at_the_fermi_level_percent": {"Al 3p": 48, "Sr 4d": 27, "Rh 4d": 10, "Au 5d": 2, "the rest": 13}, "states_at_the_fermi_level_per_eV_per_atom_of_its_element": {"Sr 4d": 0.47, "Rh 4d": 0.35, "Au 5d": 0.068, "Al 3p": 0.42}}, "ground_state": {"method": "r²SCAN", "program": "our DFT code", "energy_above_hull_meV_per_atom": 30, "magnetic_order": "none"}, "notes_on_the_results": {"notes": ["Within 1.5 eV of the Fermi level the density of states, per eV and atom and averaged over about 0.1 eV, is highest (0.70) at −0.90 eV. Within 1.5 eV of the Fermi level it is lowest (0.24) at +1.25 eV."]}, "run_times": {"this_property": ["Our DFT code, r²SCAN single point with density of states, 2 runs (8 atoms, 405 k-points, 2,601-point k-mesh for the density of states): 35 to 37 s each on 16 vCPUs (AMD EPYC).", "Of these, the runs added for the analysis of the shells (methods run: r²SCAN) used 9.3 vCPU-minutes.", "Of these, the runs added for the analysis of the Fermi level (methods run: r²SCAN) used 9.9 vCPU-minutes.", "A calculation may also rest on runs that weren't added for it."]}}